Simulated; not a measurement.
{"film": "amorphous InGaZnO₄", "defect": "one H in an oxygen vacancy", "method": "Plane-wave PAW DFT in VASP 6.6.1, with the potentials In_d, Ga_d_GW, Zn, O and H, at 450 eV, in a periodic amorphous cell of about 72 metal atoms, made self-consistent at the one k-point (¼, ¼, ¼). Each run begins with a rough one in PBEsol, which in a charged cell gives a BRMIX warning, as it starts from neutral atoms. Every run is a single point at a structure that r²SCAN relaxed in our DFT code, in a cell that a learned potential had quenched. A defect's structure is a minimum from a search about one site. It needn't be the lowest there, nor its charge the stable one. The cell has one defect for about 100 O, and a uniform background cancels any charge. Its O are matched to the perfect film's by the least movement, which also names any vacant site, and a distance from the defect is from the nearest of that site and its H. r²SCAN and LAK are meta-GGAs, and HSE06 is a screened hybrid. A hyperfine coupling, as ESR or ENDOR sees it, is between the cell's one unpaired electron and a nucleus, with the atoms at rest, scalar relativity and no spin–orbit coupling. It has an isotropic (Fermi contact) part and a dipolar one, and its principal values include both. The core's polarisation is included for O, and left out for the metals. The nuclear g-factors are 5.586 for ¹H, −0.758 for ¹⁷O, 1.231 for ¹¹⁵In, 1.344 for ⁶⁹Ga and 0.350 for ⁶⁷Zn, from PySCF's table. An atom's spin is that within its own sphere, so the atoms' spins add up to less than one, and H's small sphere holds only about 37% of a neutral H atom's. The spread is the share of the atoms over which the spin lies, by the participation ratio of their spins' sizes. The pattern's standard deviation is that in field of all the ESR lines together, resolved splittings included, from the couplings of all the cell's In, Ga and H, taken as those isotopes, over all directions, at a g of 2 and in a much greater field. It isn't one line's width, and where one nucleus gives most of it, ESR may see separate lines. In, Ga and Zn count as bonded to O within 2.65, 2.35 and 2.5 Å, and to H within 2.45, 2.2 and 2.25, and H to O within 1.3.", "film's_making": "The film is modelled by 8 cubic, periodic and stoichiometric cells of 168 atoms, with no surface and no hydrogen of their own. A learned potential cooled each from a melt, at 10 K/ps from 1,900 to 700 K, at no pressure. r²SCAN relaxed the cells to zero pressure, though a cube keeps a shear stress of about 1 GPa, and aged them: it put a vacancy (neutral, and +2) or a proton at each O, or a hydride beside each metal atom, relaxed, undid that and relaxed again, and kept any form that was over 0.04 eV lower with no O–O or metal–metal bond. A wider search can still find lower ones. A sputtered or ALD film isn't made so, and its structure may differ.", "known_errors": "Such a form is almost never the stable one, and many sites have none. Of about 2,100, 99% lay over the mean of the two neighbouring charges in HSE06, and a neutral H atom by 1.7 to 3.2 eV. In eight small radicals in r²SCAN, each element's largest principal values were on average within 3% of those of PySCF with all electrons. In another, whose spin lies in a p orbital of O, r²SCAN's isotropic part there was 50% too large, and HSE06's 4%. At a Zn with spin in its d shell, the core's term that is left out can exceed the isotropic coupling. In six defects' cells in r²SCAN, four k-points moved the largest isotropic coupling by at most 3%, though in three the gap closed, so a larger cell, which wasn't tried, might not hold the electron so. LAK's and HSE06's values are at r²SCAN's structure, and would differ at their own. No second code has repeated a film.", "lab_check": "Against the largest principal values at ten nuclei, of interstitial Zn in ZnSe, H in CaF₂, muonium in MgO and the radicals ZnH, GaO and InO, HSE06's median miss was 5%, with eight within 30%, which passes our bars of 15% and three quarters. r²SCAN's was 5%, and LAK's 6%. But the only Ga and In among them, in GaO and InO, were 46 and 68% too small in HSE06, 30 and 44% in r²SCAN, and 10 and 12% in LAK. We found no measured coupling of a vacancy, or in a film.", "series": "Hyperfine couplings: single H atoms in oxygen vacancies in amorphous InGaZnO₄", "cell": {"name": "cell 5, site 159", "atoms_with_no_defect": "In24 Ga24 Zn24 O96", "side_Å": 12.84, "film's_density_g/cm³": 5.84}, "charge": "0", "hydrogen_is": "H on metal", "metals_about_the_vacant_site_in_the_perfect_film": "Ga2Zn", "atoms_within_4_Å_of_the_defect_or_described_below,_by_their_numbers_in_this_cell,_xyz_in_Å": "the vacant site: 0.20 -0.42 1.02; H 167: 0.00 0.00 0.00; Ga 38: 1.61 0.27 -0.04; Zn 48: -1.60 -0.33 0.68; Ga 46: 0.61 -1.42 2.60; O 111: 2.19 -1.48 0.53; O 100: 0.41 2.63 0.54; O 101: 2.18 0.41 -1.72; O 130: -2.09 1.32 1.59; O 97: 2.30 -0.64 3.06; O 128: -2.83 -0.02 -0.86; O 158: -2.26 -2.12 1.17; O 95: 2.71 1.35 1.00; Zn 55: -0.50 2.40 2.26; O 78: -0.91 0.34 -3.05; O 160: 0.89 -3.27 2.46; In 3: 1.47 -3.15 -0.41; O 151: -0.31 -1.31 4.20; Ga 35: -2.26 -0.70 -2.48; O 157: -1.69 -2.39 -1.90; Ga 30: 2.81 1.17 2.95; Zn 59: -2.94 2.35 0.03; O 145: -0.35 -4.03 -0.18; O 116: 1.29 -2.69 -2.43; O 119: 1.58 2.60 3.04; Zn 68: 1.82 1.84 -2.92; In 15: -0.05 3.73 -1.16; O 88: -0.99 1.62 4.18; In 18: -1.04 -4.09 1.80; O 73: -2.01 3.14 -1.45; In 23: 1.99 -4.21 4.02; In 8: 2.97 -1.26 5.00", "about_this_form": ["In r²SCAN this form's highest filled level lies over the conduction edge or within 0.3 eV of it, so in a larger cell the band may take its electrons."], "electrons": "one more than O²⁻, OH⁻, H⁻ and H₂ need", "spin's_spread": {"r²SCAN": 0.027, "LAK": 0.026, "HSE06": 0.024}, "atom_with_the_most_spin_in_its_sphere": {"r²SCAN": "Ga 46", "LAK": "Ga 46", "HSE06": "Ga 46"}, "nuclei,_which_are_any_H_and_the_atoms_with_the_most_spin_or_contact_density": [{"nucleus": "¹H of atom 167", "neighbours_(and_how_many_O_each_metal_has)": "Ga at 1.63 Å (3 O), Zn at 1.77 Å (3 O); nearest O at 2.70 and 2.71 Å", "spin_in_s,_p_and_d": {"r²SCAN": "0.025 0.001 0.000", "LAK": "0.025 0.001 0.000", "HSE06": "0.023 0.001 0.000"}, "isotropic_coupling_MHz": {"r²SCAN": 100, "LAK": 98, "HSE06": 89}, "principal_values_MHz": {"r²SCAN": [96, 99, 105], "LAK": [94, 97, 104], "HSE06": [84, 87, 95]}}, {"nucleus": "⁶⁹Ga of atom 46", "neighbours": "O at 1.85, 1.87 and 1.92 Å; nearest metal Zn at 3.12 Å", "from_the_defect_Å": 1.91, "in_the_perfect_film": "O at 1.83, 1.85, 1.86 and 1.86 Å; nearest metal Ga at 3.02 Å", "moved_from_there_Å": 0.14, "spin_in_s,_p_and_d": {"r²SCAN": "0.162 0.122 0.001", "LAK": "0.171 0.125 -0.001", "HSE06": "0.169 0.125 0.004"}, "isotropic_coupling_MHz": {"r²SCAN": 3193, "LAK": 3405, "HSE06": 3287}, "principal_values_MHz": {"r²SCAN": [3119, 3119, 3342], "LAK": [3324, 3325, 3568], "HSE06": [3209, 3210, 3442]}}, {"nucleus": "¹⁷O of atom 151", "neighbours_(and_how_many_O_each_metal_has)": "Ga at 1.84 Å (4 O), Ga at 1.85 Å (3 O), Zn at 1.93 Å (4 O)", "from_the_defect_Å": 3.35, "in_the_perfect_film": "Ga at 1.83 Å (4 O), Ga at 1.85 Å (4 O), Zn at 1.94 Å (4 O)", "moved_from_there_Å": 0.33, "spin_in_s,_p_and_d": {"r²SCAN": "0.007 0.065 0.000", "LAK": "0.008 0.070 0.000", "HSE06": "0.008 0.063 0.000"}, "isotropic_coupling_MHz": {"r²SCAN": -66.8, "LAK": -68.8, "HSE06": -67.2}, "principal_values_MHz": {"r²SCAN": [-53.3, -53.6, -93.5], "LAK": [-55.4, -55.6, -95.4], "HSE06": [-53.7, -54.1, -93.7]}}, {"nucleus": "¹⁷O of atom 160", "neighbours_(and_how_many_O_each_metal_has)": "Ga at 1.87 Å (3 O), In at 2.12 Å (6 O), In at 2.21 Å (6 O)", "from_the_defect_Å": 3.26, "in_the_perfect_film": "Ga at 1.86 Å (4 O), In at 2.15 Å (6 O), In at 2.21 Å (6 O)", "moved_from_there_Å": 0.07, "spin_in_s,_p_and_d": {"r²SCAN": "0.006 0.029 0.000", "LAK": "0.006 0.032 0.000", "HSE06": "0.007 0.029 0.000"}, "isotropic_coupling_MHz": {"r²SCAN": -57.8, "LAK": -56.1, "HSE06": -58.9}, "principal_values_MHz": {"r²SCAN": [-51.4, -51.7, -70.4], "LAK": [-49.7, -50.0, -68.6], "HSE06": [-52.3, -52.5, -72.1]}}, {"nucleus": "⁶⁹Ga of atom 38", "neighbours": "O at 1.79, 1.86 and 1.93 Å; H at 1.63 Å; nearest metal Ga at 3.28 Å", "from_the_defect_Å": 1.63, "in_the_perfect_film": "O at 1.79, 1.85, 1.87 and 1.91 Å; nearest metal Ga at 3.02 Å", "moved_from_there_Å": 0.22, "spin_in_s,_p_and_d": {"r²SCAN": "0.004 0.009 0.004", "LAK": "0.004 0.008 0.004", "HSE06": "0.004 0.009 0.004"}, "isotropic_coupling_MHz": {"r²SCAN": 78.5, "LAK": 75.0, "HSE06": 81.8}, "principal_values_MHz": {"r²SCAN": [70.3, 71.7, 93.5], "LAK": [67.0, 68.2, 90.0], "HSE06": [73.7, 75.3, 96.3]}}, {"nucleus": "¹¹⁵In of atom 23", "neighbours": "O at 2.11, 2.12, 2.17, 2.18, 2.24 and 2.51 Å; nearest metal Ga at 3.08 Å", "from_the_defect_Å": 5.15, "in_the_perfect_film": "O at 2.11, 2.15, 2.16, 2.17, 2.27 and 2.56 Å; nearest metal Ga at 3.10 Å", "moved_from_there_Å": 0.05, "spin_in_s,_p_and_d": {"r²SCAN": "0.008 0.004 0.000", "LAK": "0.007 0.004 0.000", "HSE06": "0.007 0.004 0.001"}, "isotropic_coupling_MHz": {"r²SCAN": 242, "LAK": 198, "HSE06": 207}, "principal_values_MHz": {"r²SCAN": [238, 238, 250], "LAK": [194, 194, 207], "HSE06": [203, 203, 216]}}, {"nucleus": "¹¹⁵In of atom 8", "neighbours": "O at 2.04, 2.07, 2.11, 2.15 and 2.20 Å; nearest metal Ga at 3.19 Å", "from_the_defect_Å": 4.93, "in_the_perfect_film": "O at 2.05, 2.07, 2.13, 2.13 and 2.18 Å; nearest metal Ga at 3.18 Å", "moved_from_there_Å": 0.08, "spin_in_s,_p_and_d": {"r²SCAN": "0.003 0.002 0.001", "LAK": "0.003 0.002 0.001", "HSE06": "0.003 0.002 0.001"}, "isotropic_coupling_MHz": {"r²SCAN": 101, "LAK": 79, "HSE06": 84}, "principal_values_MHz": {"r²SCAN": [98, 99, 105], "LAK": [77, 77, 84], "HSE06": [82, 82, 89]}}], "ESR_pattern's_standard_deviation_mT": {"whole": {"r²SCAN": 130.7, "LAK": 138.0, "HSE06": 133.5}, "without_the_nucleus_that_adds_most": {"r²SCAN": 28.3, "LAK": 22.8, "HSE06": 24.0}}, "run_times": ["r²SCAN single point with spin, and hyperfine couplings, in VASP (168 atoms): 1,776 s on 16 vCPUs (Intel Xeon).", "LAK single point with spin, and hyperfine couplings, in VASP (168 atoms): 1,942 s on 16 vCPUs (AMD EPYC).", "HSE06 single point with spin, and hyperfine couplings, in VASP (168 atoms): 3,235 s on 32 vCPUs (AMD EPYC)."]}